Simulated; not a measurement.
{"series": "Crystals in P-3m1 with 2 Pt and 1+2 X in the primitive cell: Hall coefficients", "what_changes": "the element X, and at times its site or the structure's type", "about": "These values are gathered from the members' own records, and the series may have further members that aren't given here. A pair of members is compared in the methods that have both. The methods disagree on it if two put it in opposite orders, each by more than any stated margin, and it's otherwise too close to tell if one is within that margin. Signs are counted likewise. A percentage is null where the mean size is within the margin. Agreement between methods doesn't show that they're right.", "quantities": [{"quantity": "the mean weak-field Hall coefficient at 295 K, for equal mean free paths, in 1e-10 m³/C", "methods_and_checks": ["Plane-wave PAW DFT, on perfect crystals at zero pressure, some of which may really be disordered, or stable only at another pressure or temperature. The main method is r²SCAN. Every method takes the main one's 0 K lattice. The transport is semiclassical, and the scattering isn't calculated: all states are assumed to have equal paths. The mean is a third of the Hall tensor's trace, and is negative for electrons. Our Hall coefficients missed their lab check, which was fixed beforehand for equal paths. In 15 nonmagnetic compounds at room temperature, two of them silicides and none an aluminide, the main method's differed from the measured ones by a median 59%, with one sign wrong, and 5 of 14 elements' signs were wrong too. For equal times the compounds' differed by 57%, with no sign wrong. With the phonons' own scattering they differed by 39%, with no sign wrong, in the 14 that gave a value. Most of the measurements are of films or were read off figures, and three doubtful ones were left out. Other studies of three of our worst misses, which we looked for only afterwards, differ from those used by up to tenfold and lie nearer to ours, so these figures may overstate our errors up to twofold."], "members": [{"member": "Pt2Al3 (P-3m1)", "note": "In HSE06 the program warned of a possible lower state, with a gap or unpaired spins, though true metals can get that warning too. None was searched for.", "r²SCAN": 4.36, "PBEsol": 4.36, "LAK": 4.37, "HSE06": 4.35, "r²SCAN with spin–orbit coupling": 4.42}, {"member": "Pt2Ga3 (P-3m1)", "r²SCAN": 4.5, "PBEsol": 6.9, "LAK": 4.18, "HSE06": 3.76, "r²SCAN with spin–orbit coupling": 4.83}, {"member": "Pt2In3 (P-3m1)", "r²SCAN": 4.69, "PBEsol": 4.43, "LAK": 5.51, "HSE06": 4.27, "r²SCAN with spin–orbit coupling": 5.29}], "agreement": {"margin": 0.05, "all methods": {"on_each_member's_sign": {"agree": 3, "disagree": 0}, "on_each_pair's_order": {"agree": 0, "disagree": 3}}, "PBEsol against r²SCAN": {"on_each_member's_sign": {"agree": 3, "disagree": 0}, "on_each_pair's_order": {"agree": 2, "disagree": 1}, "mean_difference": 0.713, "mean_absolute_difference_as_percent_of_the_mean_size": 19.6, "mean_absolute_difference_in_changes_between_members_as_percent_of_their_mean_size": 806.1}, "LAK against r²SCAN": {"on_each_member's_sign": {"agree": 3, "disagree": 0}, "on_each_pair's_order": {"agree": 2, "disagree": 1}, "mean_difference": 0.17, "mean_absolute_difference_as_percent_of_the_mean_size": 8.5, "mean_absolute_difference_in_changes_between_members_as_percent_of_their_mean_size": 345.5}, "HSE06 against r²SCAN": {"on_each_member's_sign": {"agree": 3, "disagree": 0}, "on_each_pair's_order": {"agree": 1, "disagree": 2}, "mean_difference": -0.39, "mean_absolute_difference_as_percent_of_the_mean_size": 8.6, "mean_absolute_difference_in_changes_between_members_as_percent_of_their_mean_size": 221.2}, "r²SCAN with spin–orbit coupling against r²SCAN": {"on_each_member's_sign": {"agree": 3, "disagree": 0}, "on_each_pair's_order": {"agree": 3, "disagree": 0}, "mean_difference": 0.33, "mean_absolute_difference_as_percent_of_the_mean_size": 7.3, "mean_absolute_difference_in_changes_between_members_as_percent_of_their_mean_size": 163.6}}}, {"quantity": "the mean weak-field Hall coefficient at 295 K, for equal relaxation times, in 1e-10 m³/C", "methods_and_checks": ["Plane-wave PAW DFT, on perfect crystals at zero pressure, some of which may really be disordered, or stable only at another pressure or temperature. The main method is r²SCAN. Every method takes the main one's 0 K lattice. The transport is semiclassical, and the scattering isn't calculated: all states are assumed to have equal times. The mean is a third of the Hall tensor's trace, and is negative for electrons. Our Hall coefficients missed their lab check, which was fixed beforehand for equal paths. In 15 nonmagnetic compounds at room temperature, two of them silicides and none an aluminide, the main method's differed from the measured ones by a median 59%, with one sign wrong, and 5 of 14 elements' signs were wrong too. For equal times the compounds' differed by 57%, with no sign wrong. With the phonons' own scattering they differed by 39%, with no sign wrong, in the 14 that gave a value. Most of the measurements are of films or were read off figures, and three doubtful ones were left out. Other studies of three of our worst misses, which we looked for only afterwards, differ from those used by up to tenfold and lie nearer to ours, so these figures may overstate our errors up to twofold."], "members": [{"member": "Pt2Al3 (P-3m1)", "note": "In HSE06 the program warned of a possible lower state, with a gap or unpaired spins, though true metals can get that warning too. None was searched for.", "r²SCAN": 4.68, "PBEsol": 4.63, "LAK": 4.75, "HSE06": 4.54, "r²SCAN with spin–orbit coupling": 4.56}, {"member": "Pt2Ga3 (P-3m1)", "r²SCAN": 5.02, "PBEsol": 5.96, "LAK": 4.68, "HSE06": 4.62, "r²SCAN with spin–orbit coupling": 4.57}, {"member": "Pt2In3 (P-3m1)", "r²SCAN": 5.1, "PBEsol": 5.25, "LAK": 5.32, "HSE06": 4.83, "r²SCAN with spin–orbit coupling": 5.36}], "agreement": {"margin": 0.05, "all methods": {"on_each_member's_sign": {"agree": 3, "disagree": 0}, "on_each_pair's_order": {"agree": 1, "disagree": 2}}, "PBEsol against r²SCAN": {"on_each_member's_sign": {"agree": 3, "disagree": 0}, "on_each_pair's_order": {"agree": 2, "disagree": 1}, "mean_difference": 0.347, "mean_absolute_difference_as_percent_of_the_mean_size": 7.7, "mean_absolute_difference_in_changes_between_members_as_percent_of_their_mean_size": 235.7}, "LAK against r²SCAN": {"on_each_member's_sign": {"agree": 3, "disagree": 0}, "on_each_pair's_order": {"agree": 2, "disagree": 1}, "mean_difference": -0.0167, "mean_absolute_difference_as_percent_of_the_mean_size": 4.3, "mean_absolute_difference_in_changes_between_members_as_percent_of_their_mean_size": 133.3}, "HSE06 against r²SCAN": {"on_each_member's_sign": {"agree": 3, "disagree": 0}, "on_each_pair's_order": {"agree": 3, "disagree": 0}, "mean_difference": -0.27, "mean_absolute_difference_as_percent_of_the_mean_size": 5.5, "mean_absolute_difference_in_changes_between_members_as_percent_of_their_mean_size": 61.9}, "r²SCAN with spin–orbit coupling against r²SCAN": {"on_each_member's_sign": {"agree": 3, "disagree": 0}, "on_each_pair's_order": {"agree": 2, "disagree": 0, "too_close_to_tell": 1}, "mean_difference": -0.103, "mean_absolute_difference_as_percent_of_the_mean_size": 5.6, "mean_absolute_difference_in_changes_between_members_as_percent_of_their_mean_size": 169.0}}}, {"quantity": "the mean weak-field Hall coefficient at 295 K, for the phonons' own scattering, in 1e-10 m³/C", "methods_and_checks": ["Plane-wave PAW DFT, on perfect crystals at zero pressure, some of which may really be disordered, or stable only at another pressure or temperature. The main method is r²SCAN. The linearised Boltzmann equation was solved at 295 K, at each functional's own 0 K lattice and without spin–orbit coupling, with harmonic phonons and their couplings from density-functional perturbation theory. It leaves out thermal expansion, anharmonicity, defects and all other scattering. The mean is a third of the Hall tensor's trace, and is negative for electrons. Our Hall coefficients missed their lab check, which was fixed beforehand for equal paths. In 15 nonmagnetic compounds at room temperature, two of them silicides and none an aluminide, the main method's differed from the measured ones by a median 59%, with one sign wrong, and 5 of 14 elements' signs were wrong too. For equal times the compounds' differed by 57%, with no sign wrong. With the phonons' own scattering they differed by 39%, with no sign wrong, in the 14 that gave a value. Most of the measurements are of films or were read off figures, and three doubtful ones were left out. Other studies of three of our worst misses, which we looked for only afterwards, differ from those used by up to tenfold and lie nearer to ours, so these figures may overstate our errors up to twofold."], "members": [{"member": "Pt2Al3 (P-3m1)", "note": "In HSE06 the program warned of a possible lower state, with a gap or unpaired spins, though true metals can get that warning too. None was searched for.", "r²SCAN": 4.99}, {"member": "Pt2Ga3 (P-3m1)", "r²SCAN": 5.37}, {"member": "Pt2In3 (P-3m1)", "r²SCAN": 5.52}]}, {"quantity": "the transverse magnetoresistance at 295 K, in 10 T and for a path of 10 nm, in %", "methods_and_checks": ["Plane-wave PAW DFT, on perfect crystals at zero pressure, some of which may really be disordered, or stable only at another pressure or temperature. The main method is r²SCAN. Every method takes the main one's 0 K lattice. The transport is semiclassical, and the scattering isn't calculated: all states are assumed to have equal paths. It's a mean over three axes at right angles, and has no lab check."], "members": [{"member": "Pt2Al3 (P-3m1)", "note": "In HSE06 the program warned of a possible lower state, with a gap or unpaired spins, though true metals can get that warning too. None was searched for.", "r²SCAN": 0.52, "PBEsol": 0.57, "LAK": 0.5, "HSE06": 0.52, "r²SCAN with spin–orbit coupling": 0.35}, {"member": "Pt2Ga3 (P-3m1)", "r²SCAN": 0.93, "PBEsol": 1.5, "LAK": 0.62, "HSE06": 0.72, "r²SCAN with spin–orbit coupling": 0.81}, {"member": "Pt2In3 (P-3m1)", "r²SCAN": 0.98, "PBEsol": 1.0, "LAK": 0.87, "HSE06": 1.0, "r²SCAN with spin–orbit coupling": 0.73}], "agreement": {"margin": 0.01, "all methods": {"on_each_member's_sign": {"agree": 3, "disagree": 0}, "on_each_pair's_order": {"agree": 2, "disagree": 1}}, "PBEsol against r²SCAN": {"on_each_member's_sign": {"agree": 3, "disagree": 0}, "on_each_pair's_order": {"agree": 2, "disagree": 1}, "mean_difference": 0.213, "mean_absolute_difference_as_percent_of_the_mean_size": 26.3, "mean_absolute_difference_in_changes_between_members_as_percent_of_their_mean_size": 119.6}, "LAK against r²SCAN": {"on_each_member's_sign": {"agree": 3, "disagree": 0}, "on_each_pair's_order": {"agree": 3, "disagree": 0}, "mean_difference": -0.147, "mean_absolute_difference_as_percent_of_the_mean_size": 18.1, "mean_absolute_difference_in_changes_between_members_as_percent_of_their_mean_size": 63.0}, "HSE06 against r²SCAN": {"on_each_member's_sign": {"agree": 3, "disagree": 0}, "on_each_pair's_order": {"agree": 3, "disagree": 0}, "mean_difference": -0.0633, "mean_absolute_difference_as_percent_of_the_mean_size": 9.5, "mean_absolute_difference_in_changes_between_members_as_percent_of_their_mean_size": 50.0}, "r²SCAN with spin–orbit coupling against r²SCAN": {"on_each_member's_sign": {"agree": 3, "disagree": 0}, "on_each_pair's_order": {"agree": 2, "disagree": 1}, "mean_difference": -0.18, "mean_absolute_difference_as_percent_of_the_mean_size": 22.2, "mean_absolute_difference_in_changes_between_members_as_percent_of_their_mean_size": 28.3}}}]}